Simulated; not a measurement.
{"material": "amorphous SiO₂/largely crystalline HfO₂ with an oxide layer of 50% Ac and 50% Sn", "family": "dipole layers between amorphous silica and largely crystalline hafnia", "design": {"dopant": "Ac", "codopant": "Sn", "share": 50}, "added_cations_1e14_per_cm2": {"Ac": 3.63, "Sn": 3.63}, "method": "Learned potentials made this structure. NEP89 quenched the two films, and PET-MAD relaxed them, and then, with every mass set to 25 u, melted the middle of the stack at 5000 K, held it at 3200 K for 4.5 ps, cooled it to 1400 K in 9 ps and then to 100 K, and relaxed it. r²SCAN at 500 eV (PAW, Γ point, dipole correction) then relaxed it for up to 12 steps, towards 0.12 eV/Å. Atoms tagged 0 stayed where the potentials put them, and those tagged 2 moved as one body. The undoped stacks' and crystalline oxides' values were calculated beforehand in the DFT code, with the same PAW files. A threshold shift is the vacuum step of a blank, which is the same stack with a layer of HfO₂, less this stack's.", "check_against_measurements": "This method missed its check: for six elements, differences between mean shifts were 0.32 V off, where 0.25 was allowed and predicting no change gives 0.44. That supports a large change's direction, and not its size. The other quantities are unchecked. No measured shift was compared for Ac. No measured shift was compared for Sn.", "limits": "There is no silicon channel, gate metal or fixed charge, and the layer was put at the interface by hand. The potentials have no explicit long-range electrostatics. PET-MAD's energies favour large dipoles more than r²SCAN's do, so it probably exaggerates differences between layers. The slab's free faces can set its gap. The melt's height is fixed by an assumed volume for each oxide, which the added thickness mostly repeats.", "note": "This is one small glass. Its step scatters from glass to glass by 0.6 to 1.2 V, depending on the layer, so only the mean of many is a prediction. A state's shares are as the DFT code divides it among the atoms, and another division would give other shares.", "zero_of_the_shifts": "The blank only adds HfO₂ to HfO₂, which should shift nothing, yet its vacuum step lies 0.26 ± 0.05 V from that of the stack with no layer, for an unknown cause. So the zero of these shifts is unsure by about that much, and those from the blank were mostly more negative than the measured ones.", "threshold_shift_of_all_cells_V": {"mean": -0.503, "standard_error": 0.077, "cells": 111, "mean_from_the_stack_with_no_layer": -0.244}, "r2SCAN": {"vacuum_step_hafnia_less_silica_eV": -1.038, "slab_gap_eV": 1.063, "highest_filled_state_shares": {"O": 0.94, "Si": 0.0, "Hf": 0.06, "Sn": 0.0, "Ac": 0.0}, "lowest_empty_state_shares": {"O": 0.56, "Si": 0.03, "Hf": 0.01, "Sn": 0.39, "Ac": 0.01}, "threshold_shift_V": -0.351, "largest_force_left_eV_per_angstrom": 0.844, "dopants": {"Ac": {"effective_coordination_number": 5.35, "oxygen_bond_angstrom": 2.492, "share_of_its_oxygens_on_Si": 0.59, "share_of_its_oxygens_on_Hf": 0.55}, "Sn": {"effective_coordination_number": 4.56, "oxygen_bond_angstrom": 2.031, "share_of_its_oxygens_on_Si": 0.6, "share_of_its_oxygens_on_Hf": 0.33}}, "Si_O_Si_bridges": 38, "oxygens_on_one_Si": 20, "O_O_bonds": 0}, "structure_from_the_learned_potentials": {"cell_angstrom": [10.5, 10.5, 30.0], "elements": "O O O Si O O Si Si O O O O O O Si O O Si Si O O O Si O O Si Si Si Si O O O Si Si O O O O O O O O O Si O Si O O O O O O Si Si Si O Si O Si O Si O O Si O Si Si O O O O O O O Hf O O O Hf O O O Hf O O O O Hf Hf Hf O Hf Hf Hf O Hf Hf O Hf O Hf Hf O O O Hf Hf O O O O O Hf O O O Hf O O O Hf Hf O Hf O Hf Hf O O O O O O O O O Hf O O O O O O O Sn Ac O O Ac O Sn O O O O O Sn O O Ac O O Sn O Ac O", "tags": "0010101110110011100001100000111101010111100011001100110001111111000011002121222112111212221121211121112122122111121222122221211111122211222212121111111111111111111111", "positions_angstrom": [[1.993, 1.491, 9.042], [4.124, 2.274, 7.645], [2.354, 1.693, 12.474], [9.264, 4.665, 6.121], [8.472, 9.202, 10.383], [5.684, 2.677, 5.614], [4.894, 10.139, 9.73], [5.983, 1.928, 11.485], [8.431, 1.258, 10.186], [8.797, 4.752, 7.676], [8.725, 10.451, 12.751], [0.96, 5.732, 9.83], [2.145, 7.383, 8.105], [10.11, 0.345, 8.798], [5.764, 4.821, 10.545], [10.136, 2.714, 11.91], [3.288, 3.487, 9.946], [0.971, 0.713, 8.035], [4.201, 2.12, 6.039], [4.209, 0.537, 5.677], [8.827, 8.846, 6.131], [5.845, 0.932, 10.161], [8.671, 10.43, 9.363], [0.707, 1.694, 6.752], [6.186, 9.282, 6.11], [2.077, 8.446, 6.873], [9.853, 7.606, 6.44], [4.667, 9.713, 6.498], [3.5, 0.627, 12.249], [1.046, 9.556, 12.571], [9.464, 7.922, 12.321], [6.466, 4.589, 9.092], [0.854, 7.152, 9.07], [1.277, 6.759, 14.407], [7.365, 2.613, 7.745], [5.405, 3.404, 11.22], [4.688, 10.034, 8.087], [6.887, 8.61, 12.488], [1.989, 0.218, 15.479], [0.808, 8.212, 10.329], [4.402, 3.125, 18.816], [10.065, 7.369, 8.067], [2.804, 2.816, 5.466], [7.881, 3.848, 8.662], [3.618, 10.377, 10.786], [8.758, 2.508, 11.125], [1.689, 9.894, 7.477], [1.978, 3.761, 7.743], [8.166, 8.558, 16.534], [1.229, 6.877, 12.732], [3.549, 8.567, 6.197], [7.71, 10.076, 8.134], [2.858, 9.447, 14.968], [0.551, 8.191, 11.936], [2.926, 2.761, 8.612], [8.186, 3.61, 5.448], [1.425, 3.113, 6.358], [5.472, 8.679, 10.087], [7.79, 10.126, 16.262], [7.443, 2.354, 12.093], [8.388, 9.112, 12.007], [6.79, 5.774, 11.437], [5.048, 1.165, 12.581], [1.803, 1.665, 16.305], [9.304, 6.249, 5.704], [7.235, 2.443, 6.122], [7.643, 9.903, 6.523], [7.726, 0.898, 5.832], [8.693, 3.715, 10.039], [10.282, 6.566, 15.054], [0.268, 4.088, 5.788], [0.856, 7.983, 5.889], [8.448, 4.896, 24.5], [9.561, 8.309, 20.967], [1.903, 3.143, 24.124], [1.642, 4.438, 20.048], [8.445, 1.396, 24.495], [0.432, 10.144, 22.738], [9.818, 8.393, 23.025], [4.511, 1.521, 20.968], [5.145, 4.983, 17.003], [0.43, 3.145, 22.736], [5.953, 1.684, 18.607], [9.724, 2.739, 18.64], [9.414, 4.795, 20.607], [3.155, 10.151, 22.54], [4.212, 8.529, 20.88], [1.904, 10.144, 24.126], [1.904, 6.642, 24.119], [7.155, 6.644, 24.127], [9.0, 0.65, 15.954], [3.149, 3.12, 20.418], [4.57, 8.396, 23.022], [3.457, 10.334, 20.402], [3.198, 8.396, 24.492], [8.352, 9.956, 20.392], [8.343, 6.704, 20.186], [7.169, 8.465, 19.904], [7.151, 3.143, 24.124], [9.472, 10.098, 18.813], [8.495, 2.94, 20.357], [8.801, 6.625, 16.831], [0.755, 1.395, 24.552], [4.244, 6.637, 18.795], [3.198, 4.893, 24.49], [9.818, 1.394, 23.024], [0.594, 0.565, 19.351], [6.007, 8.398, 24.552], [5.68, 3.143, 22.734], [1.57, 1.311, 17.828], [9.712, 1.288, 20.904], [1.842, 4.888, 17.39], [9.022, 2.656, 16.53], [3.157, 6.646, 22.536], [6.921, 3.474, 19.298], [5.683, 6.646, 22.738], [4.565, 1.393, 23.024], [0.757, 4.897, 24.55], [7.341, 6.384, 18.176], [8.406, 10.144, 22.541], [7.153, 10.144, 24.124], [9.816, 4.894, 23.025], [8.448, 8.394, 24.498], [3.348, 4.515, 16.04], [0.757, 8.391, 24.551], [5.507, 5.036, 19.181], [0.263, 4.648, 18.553], [9.416, 4.63, 16.931], [1.886, 8.174, 14.958], [1.79, 9.443, 19.635], [6.725, 5.734, 20.571], [8.405, 6.644, 22.542], [0.432, 6.643, 22.73], [6.006, 4.894, 24.549], [8.253, 3.458, 14.8], [6.93, 2.635, 16.876], [4.569, 4.894, 23.02], [6.004, 1.393, 24.551], [3.151, 3.14, 22.537], [3.197, 1.396, 24.5], [4.263, 4.818, 20.87], [8.402, 3.148, 22.54], [1.997, 1.436, 20.53], [5.684, 10.145, 22.732], [5.522, 9.109, 14.031], [5.614, 8.43, 18.08], [4.256, 9.061, 15.718], [9.994, 6.547, 18.611], [0.106, 0.966, 13.545], [4.423, 5.796, 10.664], [5.523, 7.319, 11.481], [4.799, 4.164, 14.556], [6.876, 0.093, 17.531], [4.656, 7.548, 13.24], [2.26, 5.502, 14.618], [0.458, 2.376, 15.709], [6.422, 4.182, 15.601], [6.803, 10.168, 14.95], [3.08, 2.569, 16.015], [1.935, 4.429, 11.437], [3.564, 9.975, 13.521], [4.595, 0.085, 18.759], [8.847, 5.301, 13.721], [7.523, 5.92, 15.299], [2.438, 6.908, 20.206], [7.222, 1.16, 20.093]]}, "structure_after_r2SCAN": {"cell_angstrom": [10.5, 10.5, 30.0], "elements": "O O O Si O O Si Si O O O O O O Si O O Si Si O O O Si O O Si Si Si Si O O O Si Si O O O O O O O O O Si O Si O O O O O O Si Si Si O Si O Si O Si O O Si O Si Si O O O O O O O Hf O O O Hf O O O Hf O O O O Hf Hf Hf O Hf Hf Hf O Hf Hf O Hf O Hf Hf O O O Hf Hf O O O O O Hf O O O Hf O O O Hf Hf O Hf O Hf Hf O O O O O O O O O Hf O O O O O O O Sn Ac O O Ac O Sn O O O O O Sn O O Ac O O Sn O Ac O", "tags": "0010101110110011100001100000111101010111100011001100110001111111000011002121222112111212221121211121112122122111121222122221211111122211222212121111111111111111111111", "positions_angstrom": [[1.993, 1.491, 9.042], [4.124, 2.274, 7.645], [2.446, 1.856, 12.341], [9.264, 4.665, 6.121], [8.519, 9.186, 10.369], [5.684, 2.677, 5.614], [4.912, 10.138, 9.707], [6.083, 1.866, 11.502], [8.453, 1.229, 10.214], [8.797, 4.752, 7.676], [8.712, 10.324, 12.838], [0.946, 5.792, 9.908], [2.145, 7.383, 8.105], [10.11, 0.345, 8.798], [5.952, 4.81, 10.719], [10.18, 2.792, 11.866], [3.404, 3.476, 9.922], [0.971, 0.713, 8.035], [4.201, 2.12, 6.039], [4.209, 0.537, 5.677], [8.827, 8.846, 6.131], [5.888, 0.913, 10.169], [8.684, 10.428, 9.346], [0.707, 1.694, 6.752], [6.186, 9.282, 6.11], [2.077, 8.446, 6.873], [9.853, 7.606, 6.44], [4.667, 9.713, 6.498], [3.474, 0.691, 12.147], [0.839, 9.554, 12.484], [9.377, 7.691, 12.174], [6.557, 4.663, 9.224], [0.854, 7.152, 9.07], [1.426, 6.925, 14.159], [7.365, 2.613, 7.745], [5.546, 3.379, 11.32], [4.688, 10.034, 8.087], [6.92, 8.586, 12.499], [1.977, 0.463, 15.401], [0.744, 8.326, 10.198], [4.648, 3.699, 18.346], [10.065, 7.369, 8.067], [2.804, 2.816, 5.466], [7.881, 3.848, 8.662], [3.621, 10.427, 10.714], [8.808, 2.499, 11.121], [1.689, 9.894, 7.477], [1.978, 3.761, 7.743], [8.515, 9.142, 16.226], [1.383, 6.994, 12.496], [3.549, 8.567, 6.197], [7.71, 10.076, 8.134], [2.815, 9.658, 14.891], [0.554, 8.2, 11.773], [2.926, 2.761, 8.612], [8.186, 3.61, 5.448], [1.425, 3.113, 6.358], [5.48, 8.685, 10.122], [7.971, 10.672, 16.005], [7.533, 2.249, 12.144], [8.379, 9.088, 11.971], [6.978, 5.837, 11.694], [5.119, 1.023, 12.583], [1.989, 2.061, 15.997], [9.304, 6.249, 5.704], [7.235, 2.443, 6.122], [7.643, 9.903, 6.523], [7.726, 0.898, 5.832], [8.686, 3.686, 10.036], [10.333, 6.774, 14.55], [0.268, 4.088, 5.788], [0.856, 7.983, 5.889], [8.884, 5.469, 24.065], [9.972, 8.903, 20.541], [2.34, 3.716, 23.689], [1.945, 4.988, 19.609], [8.882, 1.969, 24.06], [0.868, 10.717, 22.303], [10.255, 8.966, 22.59], [4.962, 2.105, 20.433], [5.363, 5.448, 16.559], [0.866, 3.718, 22.302], [6.161, 2.185, 18.436], [9.928, 3.298, 18.18], [9.807, 5.315, 20.164], [3.591, 10.724, 22.106], [4.635, 9.105, 20.388], [2.341, 10.717, 23.691], [2.341, 7.215, 23.684], [7.591, 7.216, 23.692], [9.04, 1.245, 15.452], [3.453, 3.708, 20.0], [5.007, 8.969, 22.587], [3.804, 10.891, 20.01], [3.635, 8.969, 24.057], [8.698, 10.496, 19.96], [8.706, 7.248, 19.907], [7.566, 8.951, 19.522], [7.587, 3.716, 23.689], [9.836, 10.698, 18.398], [8.754, 3.482, 19.983], [8.948, 7.173, 16.549], [1.192, 1.968, 24.117], [4.559, 7.118, 18.383], [3.635, 5.466, 24.055], [10.254, 1.967, 22.59], [0.955, 1.085, 19.055], [6.444, 8.97, 24.117], [6.117, 3.716, 22.299], [1.849, 1.969, 17.562], [10.083, 1.897, 20.472], [2.042, 5.296, 16.989], [9.254, 3.244, 16.2], [3.593, 7.218, 22.101], [7.228, 3.951, 18.806], [6.119, 7.218, 22.303], [5.002, 1.966, 22.589], [1.194, 5.47, 24.115], [7.456, 6.875, 17.717], [8.842, 10.717, 22.106], [7.59, 10.717, 23.689], [10.253, 5.467, 22.59], [8.885, 8.967, 24.063], [3.57, 4.793, 15.766], [1.194, 8.964, 24.116], [5.843, 5.566, 18.744], [0.478, 5.166, 18.204], [9.59, 5.194, 16.52], [1.897, 8.324, 14.863], [2.152, 9.981, 19.263], [7.147, 6.151, 20.163], [8.841, 7.217, 22.107], [0.869, 7.216, 22.295], [6.442, 5.467, 24.114], [8.485, 4.272, 14.112], [7.231, 3.236, 16.294], [5.006, 5.467, 22.585], [6.441, 1.966, 24.116], [3.588, 3.712, 22.102], [3.633, 1.968, 24.065], [4.622, 5.359, 20.439], [8.839, 3.72, 22.105], [2.38, 1.981, 20.213], [6.121, 10.718, 22.296], [5.49, 9.475, 13.918], [5.85, 8.987, 17.764], [4.234, 9.367, 15.595], [10.188, 7.086, 18.216], [0.099, 1.06, 13.495], [4.631, 5.783, 10.809], [5.504, 7.389, 11.587], [4.954, 4.612, 14.109], [7.277, 0.713, 17.379], [4.604, 7.849, 13.24], [2.385, 5.664, 14.324], [0.657, 2.772, 15.368], [6.594, 4.741, 15.128], [6.667, 10.502, 14.994], [3.313, 2.841, 15.559], [2.113, 4.445, 11.494], [3.37, 10.104, 13.392], [4.807, 0.643, 18.288], [8.736, 6.114, 13.347], [7.555, 6.644, 14.86], [2.774, 7.451, 19.834], [7.555, 1.72, 19.862]]}, "run_times": ["melt and quench of 2 cells with the learned potential PET-MAD, 64 runs (166 atoms): 2,729 to 7,114 s each on 4 vCPUs (AMD EPYC, Intel Xeon).", "r²SCAN relaxation, 127 runs (166 atoms): 375 to 3,554 s each on 16 vCPUs (AMD EPYC, Intel Xeon).", "HSE06 single point, 3 runs (166 atoms): 745 to 1,917 s each on 16 vCPUs (AMD EPYC, Intel Xeon)."]}